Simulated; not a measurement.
{"subject": "Diffusion of one F adatom on bare α-Al₂O₃(0001)", "series": ["Adatoms on bare α-Al₂O₃(0001), in which the adatom changes", "F adatoms on bare faces of compounds and semiconductors, in which the substrate changes"], "substrate": "The cell has Al₅₆O₈₄ and one adatom, in 12.58 × 12.58 Å at 120°, and is 22.3 Å high. The slab was cut from the bulk crystal, with 4 Al–O₃–Al layers, of which the lowest is held. Its back is bare. Its lattice constants are r²SCAN+rVV10's. The clean slab was relaxed in each semilocal method, also from one random shake, which found nothing lower by over 0.02 eV.", "method": {"r²SCAN+rVV10": "Plane-wave PAW in the DFT code, with a cutoff of 570 eV (the middle of a smooth one), 2 × 2 k-points centred on Γ, Gaussian smearing of 0.01 eV extrapolated to zero, and a dipole correction. Spin is collinear, with a free moment. Each site and saddle is converged to 0.03 eV/Å on DFT's own forces, and each saddle's DFT curvature along its path is negative or nearly zero, unless a doubt says otherwise. Forces had an SCF tolerance of 1e-6 eV an atom, which is looser than the default. Each energy had the default, and the program's search for lower electronic states.", "rev-vdW-DF2": "Converged in the same way in the same cell, with a cutoff of 510 eV. Its points began at r²SCAN+rVV10's, and it had no search of its own for other sites or paths.", "PBEsol": "Converged in the same way in the same cell, with a cutoff of 510 eV. Its points began at r²SCAN+rVV10's, and it had no search of its own for other sites or paths.", "HSE06+D3(BJ)": "Single points on r²SCAN+rVV10's structures, at 510 eV, with the search for lower electronic states. D3 has its published weights, under which its coefficients can jump along a path, so the barriers are HSE06's without it. Only each route's highest saddle was repeated.", "search": "The learned potential PET-MAD-S v1.6.0, corrected to this case's 30 r²SCAN+rVV10 points, proposed the structures. From 11 unlike places it found 1 site and traced 1 path between sites. Exchange with the surface's atoms isn't covered. Every energy here is DFT's, but which sites a saddle joins, and the stability of each point in other directions, rest on that corrected potential. Routes that stop at a minimum beneath the surface weren't sought.", "left_out": "The energies have no zero-point or thermal part, and no spin–orbit coupling. The cell is neutral, and the surface has no defects but those named."}, "known_errors": ["Against 87 measured barriers on flat faces, mostly of metals, r²SCAN+rVV10's median error is 26% (0.08 eV), more often too high than too low, which misses our mark of 20%. Between cases that share an adatom or a substrate and differ by over 0.1 eV, it has the right order in 169 of 186 pairs, with a mean error of 47% of the mean difference. The measurements have errors too, and those of different laboratories sometimes differ severalfold. Only 9 of them aren't on metals (Ge(001), Si(001), TiO2(110), graphene), and there the median error is 31% (0.09 eV), or 26% in PBEsol.", "Against 26 measured adsorption energies of metal atoms, nearly all on metals, r²SCAN+rVV10's median error is 26% (0.53 eV; always guessing the measured median gives 15%), and it binds too strongly in 21. That misses our mark of 10%.", "A harder search from other starts, begun on another potential, was made for 19 random cases of this sort (4 slower ones, on the less symmetric faces above all, had not ended, and may do worse). It changed 1 of 18 barriers by over 0.03 eV (+0.12 eV), and 3 more had a value in only one of the searches. Rearranged structures are only met by chance, and it met one over 0.1 eV below the usual search's lowest in 4 of those cases. In one its lowest site was 0.1 eV (3%) lower.", "Thicker or wider slabs of this sort weren't tried with an adatom."], "meanings": "An adsorption energy is from the clean slab and the free atom, and is negative where the atom binds. A barrier for hopping is the highest saddle on the lowest route that was found from the adatom's lowest site to a copy of it, less that site's energy. A structure counts as rearranged, and not as a site, if an atom of the slab has left its place, or if the adatom lies over 2 Å below where it would touch the slab from above (by covalent radii).", "doubts": ["Some of these results are doubtful; see the notes after them."], "energies_eV": {"barrier for hopping, in the easiest direction": {"r²SCAN+rVV10": 2.424, "rev-vdW-DF2": 2.531, "PBEsol": 2.514, "HSE06": 2.05}, "adsorption energy": {"r²SCAN+rVV10": -3.411, "rev-vdW-DF2": -3.838, "PBEsol": -3.744, "HSE06+D3(BJ)": -2.58}}, "agreement_between_methods": ["The barrier for hopping spans 0.481 eV among these 4 methods, or 20% of their mean size.", "The adsorption energy spans 1.258 eV among these 4 methods, or 37% of their mean size.", "They agree on the sign of each energy that more than one of them gives."], "rates_per_second": {"about": "At 25, 100, 250 and 400 °C, for crossing one copy of that saddle from the site that its barrier counts from, by transition-state theory with no tunnelling or recrossing. Every method takes r²SCAN+rVV10's prefactors, which treat the adatom alone, on a held slab, as a quantum harmonic oscillator. The prefactors haven't been checked against measurements, and an error of 0.1 eV in a barrier changes a rate 49-fold at 25 °C and 5.6-fold at 400 °C.", "hopping, in the easiest direction": {"prefactor": "1.4e13, 1.3e13, 1.1e13, 1.1e13 (from vibrations of 4.1, 4.1 and 18.8 THz at the site, and 3.8 and 8.0 THz across the saddle)", "r²SCAN+rVV10": "1.5e-28, 2.3e-20, 5.1e-11, 7.8e-6", "rev-vdW-DF2": "2.3e-30, 8.3e-22, 4.8e-12, 1.2e-6", "PBEsol": "4.5e-30, 1.4e-21, 6.9e-12, 1.7e-6", "HSE06": "3.1e-22, 2.6e-15, 2.0e-7, 4.9e-3", "fastest_over_slowest": "1.4e8, 3.1e6, 4.3e4, 4.0e3"}}, "routes_in_r²SCAN+rVV10": {"barrier for hopping, in the easiest direction": "Routes of this height span the whole plane. On the corrected potential one of them has 1 move, of 4.7 Å, and advances by (-3.6, -3.1) Å."}, "sites_and_saddles_in_r²SCAN+rVV10": {"lowest site": {"nearest_neighbours_A": "1 Al at 1.66", "height_over_the_clean_slab's_outermost_atom_A": 2.19, "most_displaced_atom_of_the_slab": "Al, by 0.54 Å", "adatom's_Bader_charge_e": -0.88, "adatom's_Hirshfeld_moment_muB": 0.01, "cell's_moment_muB": 1.0, "highest_filled_and_lowest_empty_level_at_the_sampled_k_points_from_the_vacuum_eV": {"HSE06+D3(BJ)": [-7.51, -7.18]}, "atoms_around_the_adatom_A": "F 0.00 0.00 0.00; Al -0.02 0.00 -1.66; O 1.48 -0.56 -2.40; O -0.28 1.58 -2.40; O -1.26 -1.02 -2.40; O 2.27 2.05 -2.34; O 0.61 -3.00 -2.34; O -2.94 0.96 -2.34"}, "saddle of the hop": {"energy_over_the_lowest_site_eV": 2.424, "nearest_neighbours_A": "1 O at 2.05, 1 Al at 2.71, 1 O at 2.77, 1 O at 2.82, 1 Al at 2.90, 1 Al at 3.07", "height_over_the_clean_slab's_outermost_atom_A": 1.69, "most_displaced_atom_of_the_slab": "Al, by 0.19 Å", "adatom's_Bader_charge_e": -0.43, "adatom's_Hirshfeld_moment_muB": 0.56, "cell's_moment_muB": 1.0, "highest_filled_and_lowest_empty_level_at_the_sampled_k_points_from_the_vacuum_eV": {"r²SCAN+rVV10": [-6.8, -5.35], "HSE06+D3(BJ)": [-7.49, -4.7]}, "adatom's_rough_share_of_the_motion_along_the_path": 0.86, "atoms_around_the_adatom_A": "F 0.00 0.00 0.00; O 0.55 0.54 -1.90; Al -1.71 -1.46 -1.51; O -2.03 0.16 -1.88; O -0.19 -2.11 -1.86; Al 1.84 1.61 -1.56; Al 0.94 -1.04 -2.74; O -1.08 2.56 -1.84; Al -0.90 1.09 -3.04; O 2.45 -1.41 -1.83; O 3.40 1.01 -1.80; O 1.55 3.25 -1.81; O -0.46 -0.51 -4.00"}}, "clean_surface": {"band_edges_on_a_Γ_centred_3x3_mesh_from_the_vacuum_eV": {"r²SCAN+rVV10": [-6.64, -1.28], "HSE06+D3(BJ)": [-7.36, -1.19]}, "the_same_at_the_k_points_of_the_adatom's_runs,_which_can_miss_the_edges": {"r²SCAN+rVV10": [-6.65, -1.28], "HSE06+D3(BJ)": [-7.36, -1.19]}}, "free_atom": {"moment_muB": {"r²SCAN+rVV10": 1.0, "rev-vdW-DF2": 1.0, "PBEsol": 1.0, "HSE06+D3(BJ)": 1.0}}, "notes_on_the_results": {"doubts": ["In r²SCAN+rVV10 the lowest site has partly filled or nearly touching levels, so the energy and moment there may depend on the cell and the k-mesh, and no polaron was sought."]}, "run_times": ["r²SCAN+rVV10 relaxation of a clean slab (140 atoms): 122 s on 16 vCPUs (AMD EPYC).", "search for sites and paths on the learned potential PET-MAD-S v1.6.0 (141 atoms): 261 s on 16 vCPUs (AMD EPYC).", "r²SCAN+rVV10 single points that steer the search in the DFT code, 6 runs (141 atoms): 118 to 228 s each on 16 vCPUs (AMD EPYC, Intel Xeon, Intel Xeon 6975P-C).", "search for sites and paths on the learned potential PET-MAD-S v1.6.0, corrected to the DFT points so far, 2 runs (141 atoms): 1,047 to 1,187 s each on 16 vCPUs (AMD EPYC).", "r²SCAN+rVV10 points that settle a minimum, and its search for lower states, in the DFT code (141 atoms): 1,420 s on 16 vCPUs (Intel Xeon).", "r²SCAN+rVV10 points that settle a saddle, and its search for lower states, in the DFT code (141 atoms): 692 s on 16 vCPUs (AMD EPYC).", "r²SCAN+rVV10 single point of a clean slab, with the search for lower states, in the DFT code (140 atoms): 86 s on 16 vCPUs (AMD EPYC).", "r²SCAN+rVV10 states of a free atom in the DFT code (1 atoms): 36 s on 8 vCPUs (AMD EPYC).", "r²SCAN+rVV10 single point of a clean slab, for its band edges, in the DFT code (140 atoms): 7 s on one H200.", "r²SCAN+rVV10 single points for the adatom's vibrations in the DFT code, 2 runs (141 atoms): 460 to 584 s each on 16 vCPUs (AMD EPYC, Intel Xeon 6975P-C).", "rev-vdW-DF2 relaxation of a clean slab, 2 runs (140 atoms): 38 to 156 s each on 16 vCPUs (AMD EPYC).", "rev-vdW-DF2 single point of a clean slab, with the search for lower states, in the DFT code (140 atoms): 111 s on 16 vCPUs (AMD EPYC).", "rev-vdW-DF2 states of a free atom in the DFT code (1 atoms): 24 s on 8 vCPUs (AMD EPYC).", "rev-vdW-DF2 points that settle a minimum, and its search for lower states, in the DFT code (141 atoms): 398 s on 16 vCPUs (AMD EPYC).", "rev-vdW-DF2 points that settle a saddle, and its search for lower states, in the DFT code (141 atoms): 387 s on 16 vCPUs (Intel Xeon 6975P-C).", "PBEsol relaxation of a clean slab, 2 runs (140 atoms): 20 to 128 s each on 16 vCPUs (AMD EPYC).", "PBEsol single point of a clean slab, with the search for lower states, in the DFT code (140 atoms): 84 s on 16 vCPUs (AMD EPYC).", "PBEsol states of a free atom in the DFT code (1 atoms): 11 s on 8 vCPUs (AMD EPYC).", "PBEsol points that settle a minimum, and its search for lower states, in the DFT code (141 atoms): 801 s on 16 vCPUs (Intel Xeon).", "PBEsol points that settle a saddle, and its search for lower states, in the DFT code (141 atoms): 238 s on 16 vCPUs (AMD EPYC).", "HSE06+D3(BJ) single point of a clean slab, with the search for lower states, in the DFT code (140 atoms): 36 s on one H200.", "HSE06+D3(BJ) states of a free atom in the DFT code (1 atoms): 23 s on 8 vCPUs (AMD EPYC).", "HSE06+D3(BJ) single point of a clean slab, for its band edges, in the DFT code (140 atoms): 9 s on one H200.", "HSE06+D3(BJ) single points, with the search for lower states, in the DFT code (141 atoms): 6,863 s on 32 vCPUs (AMD EPYC 9755)."]}